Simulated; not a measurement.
{"formula": "MgNpO4", "space_group": "Cmmm", "property": "electric field gradients and quadrupole couplings", "method": {"name": "r²SCAN+U (U = 1 eV on Np)", "program": "dft", "known_error": "In our tests on 74 crystals, none a known magnet or with a U, 83 quadrupole couplings lay typically 10% from the measured ones, but small ones can be far off, and in four salts with nearly degenerate d orbitals Fe's Mössbauer splittings were mostly 1.6 to 3 times too large."}, "notes": ["The gradients are for atoms at rest. Vzz is the tensor's principal value of largest size. A coupling is the size of eQVzz/h, for the isotope's tabulated quadrupole moment Q (Stone, IAEA, INDC(NDS)-0833, 2021). A site's number counts its element's sites in the structure's order.", "Spin–orbit coupling is left out, which can move the gradients at and beside Np. In our tests it moved some heavy elements' by next to nothing, and Bi's in Bi₂Se₃ by over half.", "The gradients are those of the magnetic state, whose order, uneven filling of the orbitals or slight distortion can give a site a gradient or an asymmetry that the structure's symmetry forbids. Where it makes a site's atoms differ, the largest is given. An NQR line leaves out the hyperfine field of that order, which would split it.", "The remaining notes are on the crystal's structure and ground state.", "The ground state's moments on neptunium are the spins alone, without the orbital moments that spin–orbit coupling brings. The real moments on neptunium, and their order, may be quite different, or they may vanish.", "With spin–orbit coupling a gap in r²SCAN+U is usually too narrow, so it needn't be nearer the real one than the gap without.", "r²SCAN+U can choose the wrong magnetic order, or give one to a crystal that really has none."], "caution": "The crystal's structure or ground state is in some doubt; see the notes after the results.", "values": {"sites": {"Mg": {"Vzz_1e21_V_per_m2": -1.72, "asymmetry": 0.75, "Vzz_axis": "along b (towards a neighbouring O)", "isotope": "25Mg", "quadrupole_coupling_size_MHz": 8.27, "highest_NQR_line_MHz": 2.28}, "Np": {"Vzz_1e21_V_per_m2": null}, "O1": {"Vzz_1e21_V_per_m2": 3.88, "asymmetry": 0.28, "isotope": "17O", "quadrupole_coupling_size_MHz": 2.4, "highest_NQR_line_MHz": 0.71}, "O2": {"Vzz_1e21_V_per_m2": -4.88, "asymmetry": 0.19, "isotope": "17O", "quadrupole_coupling_size_MHz": 3.02, "highest_NQR_line_MHz": 0.899}}}, "structure": {"cell": {"a": 6.48, "b": 6.644, "c": 3.443}, "sites": [["Mg", "2a", 0, 0, 0], ["Np", "2c", 0.5, 0, 0.5], ["O", "4h", 0.2036, 0, 0.5], ["O", "4i", 0, 0.3062, 0]], "relaxed_in": "r²SCAN+U (U = 1 eV on Np)", "starting_structure": "a calculated one, made by putting other elements into a structure from the Materials Project or the Crystallography Open Database and relaxing it with the learned potential PET-OMat"}, "ground_state": {"method": "r²SCAN+U", "program": "dft", "energy_above_hull_meV_per_atom": 0, "magnetic_order": "antiferromagnetic"}, "notes_on_the_results": {"notes": ["In 10²¹ V/m², Vzz comes out as −83.8 (asymmetry 0.29) at Np. That isn't given as a value, since the f shell may be partly filled, and this calculation can't be relied on for which of its orbitals are filled.", "The remaining notes are on the crystal's structure and ground state.", "The electrons with a U may settle in several states, and this is the lowest that a search found in this cell."]}, "run_times": {"this_property": ["r²SCAN+U single point with electric field gradients (12 atoms, 256 k-points, spin-polarised): 34 s on 16 vCPUs (Intel Xeon)."]}}